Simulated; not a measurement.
{"formula": "CuMnGaS3", "space_group": "Cm", "property": "infrared spectrum", "method": {"name": "r²SCAN, from the harmonic vibrations at Γ and the Born charges, with those charges from Berry phases, and with the electronic permittivity in HSE06", "program": "dft", "known_error": "In our tests of r²SCAN on 200 measured infrared and Raman lines of 41 crystals, half of the frequencies were within 1.6% and nine in ten within 7%, soft ones worst, but no intensity was compared with a measurement; none of those tests was on a magnet."}, "notes": ["In our tests HSE06's electronic permittivity was 5% below the measured one in MnO, and 7 to 25% below PBEsol+U's in four oxides.", "By symmetry, the optical modes are 10A′ + 5A″, seen in both Raman and infrared spectra.", "Only a few kinds of bond are examined in naming a mode's motion, so it may also stretch others.", "The magnetic order has less symmetry than the atoms, and the modes are averaged over its domains, so any splitting that it causes is left out.", "The lines are at their harmonic, transverse frequencies. Stability away from Γ wasn't calculated. Intensities are areas, averaged over directions and for a mole of the formula as it's written. A relative one has the largest as 100. Brackets give the direction of the field that is absorbed. Only the main shares of the kinetic energy are given.", "The remaining notes are on the crystal's structure and ground state.", "r²SCAN can choose the wrong magnetic order, or give one to a crystal that really has none."], "caution": "The crystal's structure or ground state is in some doubt; see the notes after the results.", "structure": {"cell": {"a": 12.643, "b": 3.772, "c": 5.437, "beta": 115.43}, "sites": [["Cu", "2a", 0, 0, 0], ["Mn", "2a", 0.3341, 0, 0.3293], ["Ga", "2a", 0.6611, 0, 0.6416], ["S", "2a", 0.1595, 0, 0.8954], ["S", "2a", 0.5026, 0, 0.2397], ["S", "2a", 0.8321, 0, 0.5958]], "relaxed_in": "r²SCAN", "starting_structure": "a calculated one, made by putting other elements into a structure from the Materials Project or the Crystallography Open Database and relaxing it with the learned potential PET-OMat"}, "values": {"infrared_active_lines": 15, "strongest_line_cm-1": 300, "its_intensity_km_per_mol": 318, "total_intensity_km_per_mol": 1457, "highest_polar_longitudinal_frequency_cm-1": 398, "lines": [{"frequency_cm-1": 73, "symmetry": "A″ (∥ b)", "relative_intensity": 0, "raman_active": true, "kinetic_energy": "Cu 49%, Mn 26%, S 23%"}, {"frequency_cm-1": 94, "symmetry": "A″ (∥ b)", "relative_intensity": 2, "raman_active": true, "kinetic_energy": "Ga 49%, Mn 24%, S 21%"}, {"frequency_cm-1": 103, "symmetry": "A′ (⊥ b)", "relative_intensity": 0, "raman_active": true, "kinetic_energy": "Cu 58%, Mn 19%"}, {"frequency_cm-1": 111, "symmetry": "A′ (⊥ b)", "relative_intensity": 0, "raman_active": true, "kinetic_energy": "Cu 45%, Mn 26%, Ga 18%"}, {"frequency_cm-1": 173, "symmetry": "A′ (⊥ b)", "relative_intensity": 2, "raman_active": true, "kinetic_energy": "Mn 30%, Cu 29%, Ga 28%"}, {"frequency_cm-1": 181, "symmetry": "A′ (⊥ b)", "relative_intensity": 0, "raman_active": true, "kinetic_energy": "Mn 38%, Ga 28%, Cu 18%"}, {"frequency_cm-1": 257, "symmetry": "A″ (∥ b)", "relative_intensity": 67, "raman_active": true, "kinetic_energy": "S 71%, Cu 21%", "motion": "stretches Cu–S"}, {"frequency_cm-1": 269, "symmetry": "A′ (⊥ b)", "relative_intensity": 10, "raman_active": true, "kinetic_energy": "S 94%", "motion": "stretches Cu–S"}, {"frequency_cm-1": 279, "symmetry": "A′ (⊥ b)", "relative_intensity": 80, "raman_active": true, "kinetic_energy": "S 68%, Mn 17%"}, {"frequency_cm-1": 294, "symmetry": "A″ (∥ b)", "relative_intensity": 78, "raman_active": true, "kinetic_energy": "S 78%, Ga 16%", "motion": "stretches Ga–S"}, {"frequency_cm-1": 300, "symmetry": "A′ (⊥ b)", "relative_intensity": 100, "raman_active": true, "kinetic_energy": "S 68%, Mn 18%"}, {"frequency_cm-1": 304, "symmetry": "A″ (∥ b)", "relative_intensity": 12, "raman_active": true, "kinetic_energy": "S 73%, Mn 25%"}, {"frequency_cm-1": 323, "symmetry": "A′ (⊥ b)", "relative_intensity": 23, "raman_active": true, "kinetic_energy": "S 91%"}, {"frequency_cm-1": 350, "symmetry": "A′ (⊥ b)", "relative_intensity": 31, "raman_active": true, "kinetic_energy": "S 81%, Ga 17%", "motion": "stretches Ga–S"}, {"frequency_cm-1": 376, "symmetry": "A′ (⊥ b)", "relative_intensity": 53, "raman_active": true, "kinetic_energy": "S 77%, Ga 21%", "motion": "stretches Ga–S"}]}, "ground_state": {"method": "r²SCAN", "program": "dft", "energy_above_hull_meV_per_atom": 23, "magnetic_order": "antiferromagnetic"}, "notes_on_the_results": {"notes": ["The Born charges, as means over directions and each element's atoms, are 0.64 for Cu, 1.92 for Mn, 2.74 for Ga and −1.77 for S. A line's dipole needn't follow from the mean Born charges, since their principal values run from −2.46 to −1.07 for S.", "The remaining notes are on the crystal's structure and ground state.", "Without a U, the gap in r²SCAN of a compound with moments on an open d shell can be several times too narrow."]}, "run_times": {"this_property": ["r²SCAN finite-difference Γ-point phonons with their ground state (12 atoms, 100 k-points, spin-polarised): 4.8 min on 16 vCPUs (AMD EPYC).", "r²SCAN single point with Berry-phase polarisation, 37 runs (12 atoms, 210 k-points, spin-polarised): 23 to 55 s each on 16 vCPUs (AMD EPYC), summing to 22 min.", "HSE06 single point (12 atoms, 48 k-points, spin-polarised): 42 s on 16 vCPUs (AMD EPYC).", "HSE06 DFPT permittivity and Born charges with their ground state (12 atoms, 48 k-points, 288-point k-mesh for the field's response in a reduced basis, 12-point k-mesh for the exact exchange in that response, spin-polarised): 59 min on 32 vCPUs (AMD EPYC).", "Together these used 39 vCPU-hours."]}}